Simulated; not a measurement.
{"formula": "Sr3Pd2Ag2Ge4", "space_group": "Immm", "property": "surface energy and work function", "of": {"face": "(0 1 0)", "termination": "Sr3Pd2Ag2Ge4, with Sr3Pd2Ag2Ge4 at 2.25 Å beneath it as cut"}, "method": {"name": "r²SCAN on a slab", "program": "dft", "known_error": "In our r²SCAN tests, work functions were 0.2 eV too low on average and up to 0.7 (37 faces of 16 crystals), and five elements' mean surface energies within 21% of measurement; compounds' are untested."}, "notes": ["The surface stress is rough: in our test on one face of a metal, it went from 0.8 to 1.9 N/m with the mesh and the thickness.", "The slab is bare and stoichiometric. A learned potential (PET-OMat) chose its cut and starting positions, from which r²SCAN relaxed it. A reconstruction may have been missed, and no other thickness was tried."], "structure": {"cell": {"a": 4.467, "b": 4.508, "c": 25.143}, "sites": [["Sr", "2a", 0, 0, 0], ["Sr", "4j", 0.5, 0, 0.35], ["Pd", "4i", 0, 0, 0.2494], ["Ag", "4j", 0.5, 0, 0.0997], ["Ge", "4i", 0, 0, 0.4513], ["Ge", "4j", 0.5, 0, 0.2039]], "relaxed_in": "r²SCAN", "starting_structure": "a calculated one from the Open Quantum Materials Database", "slab": {"atoms": 55, "thickness_A": 11.3, "surface_cell": {"a": 4.47, "b": 25.14, "gamma": 90.0}}}, "values": {"surface_energy_J_per_m2": 0.88, "work_function_eV": 3.57, "tensile_surface_stress_averaged_over_directions_N_per_m": 0.6, "outer_atoms_move_out_from_slab_middle_A": {"Ag": -0.17, "Ge": {"least": 0.02, "greatest": 0.27}, "Pd": -0.23, "Sr": {"least": -0.33, "greatest": 0.09}}}, "ground_state": {"method": "r²SCAN", "program": "dft", "energy_above_hull_meV_per_atom": 28, "magnetic_order": "none"}, "notes_on_the_results": {"notes": ["The cut breaks 14.2 Sr–Ge (3.40 to 3.45 Å), 7.1 Sr–Ag (3.42 Å), 3.6 Ag–Ge (2.59 Å), 3.6 Pd–Ge (2.54 Å) and 3.6 Sr–Pd (3.36 Å) bonds per nm², for the two new faces together."]}, "run_times": {"this_property": ["The learned potential PET-OMat, first guess at the structure, which DFT may not use (11 atoms): 11 s on 4 vCPUs (AMD EPYC).", "The learned potential PET-OMat, screening and relaxations of candidate slabs, 3 runs (at most 112 atoms): from 44 s (1 face) to 8.0 min (15 faces) on 16 vCPUs, summing to 9.7 min.", "r²SCAN relaxation in a fixed cell, 3 runs (cell with vacuum): from 57 s (44 atoms, 18 k-points, 5 steps) to 2.1 min (55 atoms, 18 k-points, 6 steps) on 16 vCPUs, summing to 4.5 min.", "r²SCAN single point, 6 runs: from 27 s (11 atoms, 1,080 k-points) to 82 s (55 atoms, 39 k-points, cell with vacuum) on 16 vCPUs, summing to 5.8 min.", "Together these used 5.3 vCPU-hours.", "These runs were for 3 cuts of its faces together."]}}